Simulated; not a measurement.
{"formula": "SrPd9Ge3", "space_group": "C2/m", "property": "relaxed structure and formation energy", "method": {"name": "r²SCAN", "program": "dft", "known_error": "On alloys and other crystals with few anions or none in our tests, it missed measured formation enthalpies by 0.05 eV per atom and volumes by 1.5% on average. Its competing phases and elements may have used any of our builds. Put on one zero, their energies agreed within 0.13 meV per atom in nine of ten, but about one magnetic run in fifty ended in another state."}, "notes": ["A learned potential took the relaxation's first steps, and DFT finished it. No distortion of lower symmetry was looked for, except any that an order of spins or orbitals brings, so the crystal may be unstable against one.", "The hull is built from a list of measured and predicted phases of these elements, in the same method. Most of those were relaxed by a learned potential and then loosely by DFT, which in a few left the potential's cell as it was.", "In our tests the cohesive energies of 22 transition metals missed by 0.4 eV per atom on average, and a compound carries its elements' errors in proportion.", "The states at the Fermi level are averaged over about 0.1 eV.", "A label such as Pd1 counts that element's sites, in the structure's order.", "The formation energy is relative to fcc Sr (ferromagnetic in r²SCAN, unlike the real metal; the moments lower that metal by about 8 meV per Sr atom), fcc Pd (ferromagnetic in r²SCAN, unlike the real metal; the moments lower that metal by about 10 meV per Pd atom) and diamond Ge.", "Our list of phases has no other structure of this formula, so none was compared."], "values": {"formation_energy_eV_per_atom": -0.461, "energy_above_hull_meV_per_atom": 88, "cohesive_energy_eV_per_atom": 4.33, "band_gap_eV": 0.0, "states_at_fermi_level_per_eV_per_atom": 0.45, "unenhanced_sommerfeld_coefficient_mJ_per_K2_per_mol_of_atoms": 1.07, "density_g_per_cm3": 9.84, "volume_Å3_per_atom": 16.4, "magnetic_order": "none", "dimensions_of_bonding": 3, "is_polar": false, "nearest_neighbours_Å": {"Pd–Ge": 2.45, "Sr–Pd": 3.12}, "neighbours": {"Sr": "14 Pd at 3.12 to 3.37 Å and 6 Ge (2 at 3.45 and 4 at 3.54 Å)", "Pd1": "2 Ge at 2.65 Å, 8 Pd (4 at 2.76 and 4 at 2.80 Å) and 2 Sr at 3.24 Å", "Pd2": "3 Ge (1 at 2.45, 1 at 2.62 and 1 at 2.66 Å), 7 Pd at 2.76 to 2.96 Å and 2 Sr at 3.31 and 3.37 Å", "Pd3": "3 Ge (1 at 2.56, 1 at 2.59 and 1 at 3.06 Å), 9 Pd at 2.77 to 3.21 Å and 1 Sr at 3.12 Å", "Ge1": "10 Pd (4 at 2.45, 2 at 2.65 and 4 at 3.06 Å) and 2 Sr at 3.45 Å", "Ge2": "8 Pd at 2.56 to 2.66 Å, 2 Ge at 2.65 Å and 2 Sr at 3.54 Å [icosahedron]"}, "lowest_mixture_of_other_formulas": [{"formula": "Sr3Pd20Ge6", "space_group": "Fm-3m", "share_of_atoms": 0.744, "formation_energy_eV_per_atom": -0.57, "structure_is_by_analogy": true}, {"formula": "Pd21Ge8", "space_group": "I4_1/a", "share_of_atoms": 0.149, "formation_energy_eV_per_atom": -0.468, "structure_is_from": "the Materials Project"}, {"formula": "Pd2Ge", "space_group": "P-62m", "share_of_atoms": 0.108, "formation_energy_eV_per_atom": -0.522, "structure_is_from": "the Materials Project"}], "energy_above_that_mixture_meV_per_atom": 88}, "structure": {"cell": {"a": 5.304, "b": 13.135, "c": 6.481, "beta": 109.15}, "sites": [["Sr", "2a", 0, 0, 0], ["Pd", "2c", 0, 0, 0.5], ["Pd", "8j", 0.0848, 0.3873, 0.2278], ["Pd", "8j", 0.1273, 0.1814, 0.3287], ["Ge", "2d", 0, 0.5, 0.5], ["Ge", "4e", 0.25, 0.25, 0]], "relaxed_in": "r²SCAN", "before_relaxation": {"source": "a calculated one from the Alexandria database", "space_group": "C2/m", "cell": {"a": 5.336, "b": 13.243, "c": 6.559, "beta": 109.07}, "sites": [["Sr", "2a", 0, 0, 0], ["Pd", "2c", 0, 0, 0.5], ["Pd", "8j", 0.0851, 0.3878, 0.2267], ["Pd", "8j", 0.1285, 0.1814, 0.3294], ["Ge", "2d", 0, 0.5, 0.5], ["Ge", "4e", 0.25, 0.25, 0]]}}, "notes_on_the_results": {"notes": ["No lower state came from starting with parallel spins."]}, "run_times": {"relaxation_and_ground_state": ["The learned potential PET-MAD, first guess at the structure, which DFT may not use (13 atoms): 14 s on 4 vCPUs (AMD EPYC).", "r²SCAN single point, 2 runs (13 atoms): 35 s (48 k-points, spin-polarised) and 52 s (192 k-points, light settings) on 4 vCPUs (Intel Xeon).", "r²SCAN single point, 3 runs (13 atoms): from 21 s (192 k-points, spin-polarised, light settings) to 45 s (450 k-points) on 16 vCPUs (Intel Xeon), summing to 89 s.", "r²SCAN relaxation (13 atoms, 240 k-points, 5 steps): 22 s on 16 vCPUs (Intel Xeon).", "r²SCAN single point with band energies (13 atoms, 240 k-points, bands at 335 k-points): 38 s on 16 vCPUs (Intel Xeon).", "Together these used 46 vCPU-minutes."]}}